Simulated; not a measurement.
{"formula": "Ag2Au3In2", "space_group": "C2/m", "property": "Bader charges", "method": {"name": "r²SCAN, with Bader's analysis of the density", "program": "our DFT code", "known_error": "In our tests on over 100 crystals, our DFT code's and VASP's mean charges of an element differed by 0.01 e in the median, and by about 0.3 e at most, in perchlorates, where our DFT code's match a calculation with all the electrons."}, "notes": ["A Bader charge is not an oxidation state: in a salt it's usually smaller, and in an alloy it also counts how the atoms share the space.", "Our own script averages the atoms' charges, and gives any maximum of the density on a bond between two like atoms of a non-metal or metalloid to those atoms.", "Electrons between the atoms, as in an electride, count as an atom's unless the density has a maximum there.", "The values leave out spin–orbit coupling."], "values": {"mean_charges_e": {"Ag": 0.09, "Au": -0.48, "In": 0.63}, "mean_basin_volumes_Å3": {"Ag": 18.5, "Au": 20.9, "In": 18.5}}, "structure": {"cell": {"a": 12.919, "b": 3.254, "c": 7.148, "beta": 114.52}, "sites": [["Ag", "4i", 0.3877, 0, 0.2126], ["Au", "2a", 0, 0, 0], ["Au", "4i", 0.092, 0, 0.4379], ["In", "4i", 0.3033, 0, 0.7669]], "relaxed_in": "r²SCAN", "starting_structure": "a calculated one from the Alexandria database"}, "ground_state": {"method": "r²SCAN", "program": "our DFT code", "energy_above_hull_meV_per_atom": 75, "magnetic_order": "none"}, "run_times": {"this_property": ["Our DFT code, r²SCAN single point with Bader charges (7 atoms, 756 k-points): 8 s on 16 vCPUs (AMD EPYC)."]}}